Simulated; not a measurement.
{"formula": "Ho2Se3", "space_group": "Fddd", "property": "electric field gradients and quadrupole couplings", "method": {"name": "r²SCAN+rVV10", "program": "our DFT code", "known_error": "In our tests on 74 crystals, 83 quadrupole couplings of various elements lay typically 10% from the measured ones, and within 25% four times in five, though small ones can be far off."}, "notes": ["The gradients are for atoms at rest. Vzz is the tensor's principal value of largest size. A site's number counts its element's sites in the structure's order.", "The remaining notes are on the crystal's structure and ground state.", "Ho is calculated as trivalent, with its 4f electrons held in the core, so their moment and levels are left out. Its PAW file is pslibrary's, regenerated with an added f projector that was set by agreement with VASP.", "The gap in r²SCAN+rVV10 is typically 20 to 30% too narrow, by our tests."], "values": {"sites": {"Ho1": {"Vzz_1e21_V_per_m2": null}, "Ho2": {"Vzz_1e21_V_per_m2": null}, "Se1": {"Vzz_1e21_V_per_m2": 3.35, "asymmetry": 0.36, "Vzz_axis": "at 77° to its shortest bond (to Ho)"}, "Se2": {"Vzz_1e21_V_per_m2": 2.42, "asymmetry": 0.37, "Vzz_axis": "towards a neighbouring Ho"}}}, "structure": {"origin_choice": 2, "cell": {"a": 8.101, "b": 11.363, "c": 24.185}, "sites": [["Ho", "16g", 0.125, 0.125, 0.0409], ["Ho", "16g", 0.125, 0.125, 0.3776], ["Se", "16e", 0.369, 0.125, 0.125], ["Se", "32h", 0.1185, 0.3731, 0.2064]], "relaxed_in": "r²SCAN+rVV10", "starting_structure": "a calculated one from the Materials Project"}, "ground_state": {"method": "r²SCAN+rVV10", "program": "our DFT code", "energy_above_hull_meV_per_atom": 0, "magnetic_order_without_4f_moments": "none"}, "notes_on_the_results": {"notes": ["In 10²¹ V/m², Vzz comes out as −4.61 (asymmetry 0.28) at Ho1 and +3.71 (asymmetry 0.36) at Ho2. That isn't given as a value, since the 4f electrons are frozen as a round shell, which leaves out their own gradient.", "By Löwdin's projections, Se1's p orbital along the axis of Vzz holds 1.54 electrons, and the two across it 1.58 each on average; Se2's p orbital along the axis of Vzz holds 1.55 electrons, and the two across it 1.58 each on average. These counts move charge from anions to cations, so they compare only between sites with like neighbours, and to about 0.03 electron. In our tests an imbalance of under 0.2 electron followed the gradient poorly."]}, "run_times": {"this_property": ["Our DFT code, r²SCAN+rVV10 single point with electric field gradients (20 atoms, 96 k-points): 21 s on 16 vCPUs (AMD EPYC).", "Our DFT code, r²SCAN+rVV10 single point (20 atoms, 96 k-points): 33 s on 16 vCPUs (AMD EPYC).", "Together these used 14 vCPU-minutes."]}}